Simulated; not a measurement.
{"formula": "K3Fe5(PO4)6", "space_group": "C2/c", "property": "effective masses", "method": {"name": "r²SCAN+U without spin–orbit coupling or phonons, as the bare bands' conductivity masses, averaged over each edge's carriers at 300 K", "program": "The DFT code and BoltzTraP2 26.3.1"}, "notes": ["A carrier's mass is the harmonic mean over directions.", "The distance to the next band is the least at one k-point, among the states within 0.1 eV of the edge.", "The moments are held in their order, which a real crystal may have lost at 300 K. Another order, even of nearly the same energy, can halve or double a heavy mass.", "Values are capped at 50 mₑ. A heavier mass is only rough, and the interpolation's noise can make it far too light.", "These masses can depend strongly on the U, and with the same U two codes differed by a quarter in one of our tests. Real carriers in such a crystal may hop as small polarons, which are left out.", "The remaining notes are on the crystal's structure and ground state.", "In our tests on oxides, the gap in r²SCAN with a U missed measured ones by 0.5 eV on average, and was about as often too wide as too narrow.", "r²SCAN+U can choose the wrong magnetic order, or give one to a crystal that really has none."], "caution": "Some of these results are doubtful; see the notes after them.", "values": {"electron_mass_mₑ": "over 50", "electron_masses_by_direction_mₑ": {"along c": "over 50", "normal to the bc plane": "over 50", "along b": "over 50"}, "electron_density_of_states_mass_mₑ": 18, "effective_density_of_conduction_states_at_300_K_per_cm3": 1.9e+21, "distance_to_the_next_conduction_band_of_its_spin_eV": 0.0, "hole_mass_mₑ": 4.3, "hole_masses_by_direction_mₑ": {"at 4° from a": 1.5, "at 4° from the normal to the ab plane": 38, "along b": "over 50"}, "hole_density_of_states_mass_mₑ": 6.4, "effective_density_of_valence_states_at_300_K_per_cm3": 4.1e+20, "distance_to_the_next_valence_band_of_its_spin_eV": 0.0}, "structure": {"cell": {"a": 6.484, "b": 31.124, "c": 10.731, "beta": 90.14}, "sites": [["K", "4e", 0, 0.5596, 0.25], ["K", "8f", 0.1479, 0.1382, 0.5133], ["Fe", "4c", 0.25, 0.25, 0], ["Fe", "4e", 0, 0.307, 0.25], ["Fe", "4e", 0, 0.6895, 0.25], ["Fe", "8f", 0.2468, 0.4501, 0.078], ["P", "4e", 0, 0.2184, 0.25], ["P", "4e", 0, 0.7784, 0.25], ["P", "8f", 0.1463, 0.3511, 0.002], ["P", "8f", 0.2472, 0.4696, 0.3765], ["O", "8f", 0.0043, 0.347, 0.1148], ["O", "8f", 0.013, 0.3529, 0.8826], ["O", "8f", 0.0373, 0.2547, 0.8592], ["O", "8f", 0.0381, 0.2517, 0.1413], ["O", "8f", 0.0552, 0.055, 0.5934], ["O", "8f", 0.0643, 0.4437, 0.4277], ["O", "8f", 0.1881, 0.1941, 0.7246], ["O", "8f", 0.1885, 0.809, 0.7775], ["O", "8f", 0.2066, 0.1874, 0.0024], ["O", "8f", 0.2278, 0.1076, 0.9901], ["O", "8f", 0.2259, 0.4782, 0.2351], ["O", "8f", 0.2489, 0.4848, 0.9336]], "relaxed_in": "r²SCAN+U (U = 2.5 eV on Fe)", "starting_structure": "a measured one from the Crystallography Open Database"}, "ground_state": {"method": "r²SCAN+U", "program": "dft", "energy_above_hull_meV_per_atom": 0, "magnetic_order": "antiferromagnetic"}, "notes_on_the_results": {"notes": ["Electrons: 130 mₑ along c, 1400 normal to the bc plane and over 100000 along b, with a harmonic mean of 350. Their density-of-states mass, with all bands and valleys, is 18.2 mₑ. At the edge's own wavevector, the next band of its spin lies 0.02 eV higher. Among the states within 0.1 eV of the edge, that vertical distance falls to zero.", "Holes: 1.49 mₑ at 4° from a, 37.6 at 4° from the normal to the ab plane and 1800 along b, with a harmonic mean of 4.31. Their density-of-states mass, with all bands and valleys, is 6.44 mₑ. At the edge's own wavevector, the next band of its spin lies 0.04 eV lower. Among the states within 0.1 eV of the edge, that vertical distance falls to zero.", "The magnetic cell is twice as large as the crystal's primitive cell. That folds the bands, so the next band can be the same one, brought from another wavevector.", "A check of the slopes at some points suggests that the interpolation makes the holes about 10% too heavy.", "The remaining notes are on the crystal's structure and ground state.", "A non-collinear magnetic order, of which none was calculated, is likely to be lower."], "on_the_method": {"known_error": "We have no test on magnets or on bands as narrow as its electrons' and holes', whose masses depend strongly on the functional and the U, and whose real carriers often hop as small polarons."}}, "run_times": {"this_property": ["r²SCAN+U single point with band energies, 15 runs (152 atoms, 18 k-points, spin-polarised): from 5.7 min (bands at 2 k-points) to 63 min (bands at 80 k-points) on 16 vCPUs, summing to 7.5 h.", "BoltzTraP2, band interpolation and Boltzmann transport (152 atoms, 60 bands, 409 irreducible k-points): 9 s on 4 vCPUs (AMD EPYC).", "Together these used 120 vCPU-hours."]}}